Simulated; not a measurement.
{"step": "chd* → cyclo[CH2CHCHCHCHCH]* + H*", "covered_by": "cod*, 2 in the cell, or 1.3 a nm²", "abbreviations": {"cod": "1,5-cyclooctadiene, C8H12", "chd": "1,3-cyclohexadiene, C6H8"}, "face": "Ru(0001)", "about": "Part of a network of reactions for the thermal atomic layer deposition of Ru on itself. The slab was cut from the crystal at rev-vdW-DF2's lattice (a = 2.711, c = 4.276 Å), and is 6.4 Å thick, with its lowest 50% of atoms held. In rev-vdW-DF2's tests of this slab with Cl, CO and an adatom, a finer k-mesh than the energies' moved an energy of adsorption by up to 0.01 eV (0.5%), a wider cell (where the site was the same) by 0.01 eV (0.6%), and more held layers by 0.07 eV (3.3%), where the percentages are of those energies' mean size.", "method": "Plane-wave PAW DFT in our DFT code. rev-vdW-DF2 made the structures and vibrations, from starts that learned potentials proposed, and r²SCAN+rVV10, optB88-vdW and RPBE are single points on those structures. optB88-vdW is close kin to rev-vdW-DF2, so their agreement shows little. RPBE has no dispersion, so it binds large fragments too weakly, to the slab and to each other. A star marks what is adsorbed. Energies are electronic, with no zero-point energy unless they say so. PET-MAD ran with D3 dispersion. The slab is Ru100, with its lowest 50 atoms held, in a cell of 1.59 nm² by 25 Å, with a dipole correction. Its k-mesh is 2×2 shifted for structures and 3×3 shifted for energies, which are extrapolated from a Gaussian smearing of 0.2 eV. Each energy had a search for lower electronic states. rev-vdW-DF2's also tested for a magnet, and the other methods have spin only where it found one. In a bond or a structure the slab's atoms are marked (s) and the layer's (l), and z is from the slab's highest atom under the layer alone. Atoms count as bonded within 1.22 times the sum of their covalent radii plus 0.1 Å, and hollows of different stacking aren't told apart. Wavenumbers are with the slab held still, so by the reduced mass the stretch of a bond to one of its atoms is too low, by up to about half where that atom is much the lighter. The layer is held still too, so the stretch of a heavy atom's bond to one of its light atoms can be several times too low. The layer's copies are spectators, and whatever the equation names is added to them. Every structure has that same count, which stay whole on the slab but are arranged anew, and its energy is taken against the layer alone, as its own search arranged it, which needn't be the lowest way. What is added can squeeze the spectators into the rest of a small cell, which can cost more than on a wide face at this coverage. Only a metal atom that is added, bare or in a complex, may bond to spectators, and not if one of its ligands is their like. Any other bond to one counts as another species, and so as another step. Whether such a layer would form, or last at a process's temperature, isn't tested here. Each reactant and product is at its lowest found, in a cell of its own with the whole layer.", "the_layer_alone_in_rev-vdW-DF2": {"copies_by_their_bonds": {"C to 2 Ru (×4); H to 1 Ru (×4)": 1, "C to 1 Ru (×4); H to 1 Ru (×2)": 1}}, "search": "The learned potential PET-MAD began 18 scans and 40 guesses with the bonds half made, tried tops in 64 further arrangements of the spectators, and refined the lowest. DFT tried 3 of its lowest paths, and a lower one may exist. Moves between sites, of the spectators too, are taken to be faster than the step.", "known_errors": ["Against 15 barriers of small molecules on Ru, Rh, Ir and NiAl, derived from measurements (three are those of functionals that match molecular beams, one of them RPBE), the mean absolute error was 0.41 eV (46% of the mean size) in rev-vdW-DF2, 0.50 (55%) in r²SCAN+rVV10, 0.35 (39%) in optB88-vdW and 0.16 (18%) in RPBE. On average rev-vdW-DF2 put the 7 from the gas 0.56 eV (77%) too low, the 5 splittings on the surface 0.29 eV (31%) too low and the 3 recombinations 0.28 eV (22%) too high. In rev-vdW-DF2, 29 differences between them of over 0.2 eV (0.87 on average) were 58% off, and 86% had the right sign. So rev-vdW-DF2 missed our pass mark (0.2 eV and 25%, with differences under 50% off and 85% right in sign). RPBE met it. Trends between faces are barely tested. No measured case had a halogen, a precursor or a large ligand, or was on Mo or a silicide.", "That check is of clean faces. Among spectators only two values were checked, water's binding among O on Ru and CO's barrier to burning among O on Rh (with 0.44 of a layer, against the measured 0.5), and the mean absolute error was 0.18 eV (20% of the mean size) in rev-vdW-DF2, 0.33 (37%) in r²SCAN+rVV10, 0.18 (21%) in optB88-vdW and 0.27 (30%) in RPBE. These are too few for a pass.", "A lower arrangement may exist. A fragment that is no step's reactant has seldom had such a start.", "Of 161 random states and tops on covered faces, a search twice as long from another seed found one lower by over 0.1 eV for 29 (18%), by 1.12 eV at most, and only a higher one for 25. It found one for 1 of the 2 that had none.", "In 14 random cases with no spin in the narrower cells, VASP's r²SCAN+rVV10 gave the saddles' heights over their two ends within 0.008 eV of this program's on average (1.0% of their mean size), and 0.04 eV at worst."], "outcome": "The top is a saddle that was converged on DFT's forces, with a negative curvature along its mode. DFT relaxations from its two sides gave the structures before and after it. Those could stop at 0.05 eV/Å, so either may be a shelf and no true minimum.", "top_above_the_reactants_eV": {"covered": {"rev-vdW-DF2": -0.01, "r²SCAN+rVV10": -0.02, "optB88-vdW": 0.08, "RPBE": 0.11, "range": "0.13 eV, of values near zero (0.10 eV without RPBE)"}, "clean": {"rev-vdW-DF2": 0.02, "r²SCAN+rVV10": 0.02, "optB88-vdW": 0.09, "RPBE": 0.1}}, "top_above_the_free_molecule_eV": {"covered": {"rev-vdW-DF2": -2.05, "r²SCAN+rVV10": -2.41, "optB88-vdW": -1.87, "RPBE": -0.15, "range": "2.26 eV, 140% of their mean size (0.54 eV without RPBE)", "signs": "agree"}, "clean": {"rev-vdW-DF2": -2.46, "r²SCAN+rVV10": -2.87, "optB88-vdW": -2.2, "RPBE": -0.62}}, "rise_of_the_top_from_the_clean_face_eV": {"rev-vdW-DF2": 0.4, "r²SCAN+rVV10": 0.46, "optB88-vdW": 0.33, "RPBE": 0.47, "range": "0.14 eV, 34% of their mean size (0.13 eV without RPBE)", "signs": "agree"}, "rates": {"about": "By transition-state theory, at kT/h over the highest in free energy of the top and the two sides, with no tunnelling, diffusion or count of equivalent paths. Where two fragments meet, a constant is per site, and is to be multiplied by both coverages. The adsorbate's atoms vibrate harmonically on a rigid slab, with imaginary modes and those under 50 cm⁻¹ raised to that, which understates the entropy of what is loosely bound. They leave out the layer's own vibrations and the entropy of its arrangements. The products apart have no energy here, so no rise to them is counted.", "°C": [200, 300, 400], "forward": {"rev-vdW-DF2_zero_point_change_to_the_top_eV": -0.12, "rev-vdW-DF2_prefactor_over_the_top_at_300_°C_per_s": "5.4e+12", "log10_rate_constant_per_s": {"rev-vdW-DF2": [13.0, 13.1, 13.1], "r²SCAN+rVV10": [13.0, 13.1, 13.1], "optB88-vdW": [13.0, 13.1, 13.1], "RPBE": [12.8, 12.9, 12.9], "range": [0.2, 0.2, 0.2], "range_without_RPBE": [0.0, 0.0, 0.0]}}, "from_the_gas": {"about": "Of an ideal gas that is trapped at every collision, and then either leaves or takes this step, on 15 sites a nm². It assumes a free way to where the path begins, which may be a ready hole in the layer, so the real chance may be orders of magnitude lower.", "collisions_per_site_and_s_at_10_Pa": [9000.0, 8200.0, 7600.0], "log10_chance_per_collision_if_the_way_in_is_free": {"rev-vdW-DF2": [0.0, 0.0, 0.0], "r²SCAN+rVV10": [0.0, 0.0, 0.0], "optB88-vdW": [0.0, 0.0, 0.0], "RPBE": [-2.5, -2.9, -3.2], "range": [2.5, 2.9, 3.2], "range_without_RPBE": [0.0, 0.0, 0.0]}}}, "in_rev-vdW-DF2": {"apart": {"chd*": "C to 2 Ru; C to 1 Ru (×3); H to 1 Ru", "H*": "H to 3 Ru"}, "along_the_path": {"before": {"eV_against_the_top_on_the_structures_mesh": -0.01, "parting_C10–H11_Å": 1.24, "bonded": "C to 1 Ru (×5); H to 1 Ru"}, "top": {"eV_against_the_top_on_the_structures_mesh": 0.0, "parting_C10–H11_Å": 1.36, "bonded": "C to 1 Ru (×5); H to 1 Ru"}, "after": {"eV_against_the_top_on_the_structures_mesh": -0.49, "parting_C10–H11_Å": 2.28, "bonded": "C to 1 Ru (×5); H to 3 Ru"}}, "at_the_top": {"bonds_to_the_slab_Å": {"C1–Ru(s)": [2.13], "C3–Ru(s)": [2.46], "C5–Ru(s)": [2.17], "C10–Ru(s)": [2.3], "H11–Ru(s)": [1.73], "C13–Ru(s)": [2.33]}, "own_bonds_Å": {"C1–C3": 1.45, "C3–C5": 1.44, "C5–C7": 1.52, "C7–C10": 1.52, "C10–H11": 1.36, "C1–C13": 1.46, "C10–C13": 1.47}, "bader_charge_e": -0.47, "bader_charges_e": {"C1": -0.12, "C3": -0.14, "C5": -0.11, "C7": 0.06, "C10": -0.08, "C13": -0.13}, "work_function_eV": {"the_layer_alone": 3.68, "with_it": 3.34}, "wavenumbers_cm-1": "422i 96 112 116 223 266 303 419 511 518 536 612 642 727 773 814 822 875 898 910 950 986 1040 1084 1105 1127 1170 1230 1265 1311 1333 1352 1368 1411 1703 2843 2877 2906 2946 2973 2989 3034", "to_the_nearest_spectators_Å": ["H6–H(l) 2.35", "H8–H(l) 2.68"], "structure_Å": "C1 0.00 0.00 1.63; H2 -0.07 0.99 2.10; C3 1.28 -0.66 1.57; H4 2.18 -0.04 1.76; C5 1.39 -2.09 1.75; H6 2.37 -2.43 2.11; C7 0.21 -2.75 2.46; H8 0.28 -3.85 2.37; H9 0.26 -2.51 3.55; C10 -1.13 -2.26 1.93; H11 -1.37 -3.20 0.98; H12 -1.99 -2.60 2.53; C13 -1.20 -0.83 1.59; H14 -2.14 -0.32 1.86; Ru(s) 0.04 0.27 -0.49; Ru(s) 1.42 -2.12 -0.42; Ru(s) -1.36 -2.10 -0.35; H(l) 3.42 -4.47 1.61; H(l) 0.00 -6.46 2.91"}}, "notes": ["Some of the clean face's values are from a cell of another width."], "doubts": ["The barrier to getting through the layer from the gas has no estimate here, and may be what limits this step.", "Some of these results are doubtful; see the notes after them."], "notes_on_the_results": {"doubts": ["In rev-vdW-DF2 1 of 4 starts of chd* didn't stay as they were. The lowest of those became cyclo[CH2CHCHCHCHCH]* + H*, 0.48 eV below the given state, which may be short-lived."]}, "run_times": ["a search for a fragment's layers with the learned potential PET-MAD (260 atoms): 7,534 s on 16 vCPUs (AMD EPYC).", "anneals by molecular dynamics, and relaxations with a learned potential, and not DFT (140 atoms): 61 s on one shared H100.", "relaxations with a learned potential, and not DFT (140 atoms): 1 s on one shared H100.", "rev-vdW-DF2 relaxation of a slab in our DFT code, 5 runs (140 atoms): 224 to 884 s each on 16 vCPUs (AMD EPYC, Intel Xeon).", "rev-vdW-DF2 single point on a slab in our DFT code, with a search for lower electronic states, 3 runs (140 to 154 atoms): 154 to 1,536 s each on 16 vCPUs (AMD EPYC, Intel Xeon).", "a search for a fragment's poses with the learned potential PET-MAD (114 atoms): 1,292 s on 16 vCPUs (Intel Xeon).", "a search for a step's saddles with the learned potential PET-MAD, 2 runs (114 to 154 atoms): 1,261 to 1,856 s each on 16 vCPUs (AMD EPYC, Intel Xeon).", "a search for a fragment's poses among spectators with the learned potential PET-MAD (154 atoms): 521 s on 16 vCPUs (Intel Xeon).", "rev-vdW-DF2 search for a saddle and its ends in our DFT code, with the learned potential PET-MAD choosing the steps (154 atoms): 2,031 s on 16 vCPUs (Intel Xeon).", "r²SCAN+rVV10 single point on a slab in our DFT code, with a search for lower electronic states, 2 runs (140 to 154 atoms): 409 to 619 s each on 16 vCPUs (AMD EPYC).", "optB88-vdW single point on a slab in our DFT code, with a search for lower electronic states, 2 runs (140 to 154 atoms): 165 to 185 s each on 16 vCPUs (AMD EPYC, Intel Xeon).", "RPBE single point on a slab in our DFT code, with a search for lower electronic states, 2 runs (140 to 154 atoms): 106 to 144 s each on 16 vCPUs (AMD EPYC, Intel Xeon).", "rev-vdW-DF2 force constants of an adsorbate by finite differences in our DFT code, 3 runs (154 atoms): 807 to 3,761 s each on 16 vCPUs (AMD EPYC, Intel Xeon)."]}